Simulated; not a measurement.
{"formula": "Ni2Pt3O8", "space_group": "C2/m", "property": "electric field gradients and quadrupole couplings", "method": {"name": "r²SCAN+U (U = 2.4 eV on Ni)", "program": "our DFT code", "known_error": "In our tests on 74 crystals, none a known magnet or with a U, 83 quadrupole couplings lay typically 10% from the measured ones, but small ones can be far off, and in four salts with nearly degenerate d orbitals Fe's Mössbauer splittings were mostly 1.6 to 3 times too large."}, "notes": ["The gradients are for atoms at rest. Vzz is the tensor's principal value of largest size. A coupling is the size of eQVzz/h, for the isotope's tabulated quadrupole moment Q (Stone, IAEA, INDC(NDS)-0833, 2021). A site's number counts its element's sites in the structure's order.", "Spin–orbit coupling is left out, which can move the gradients at and beside Pt. In our tests it moved some heavy elements' by next to nothing, and Bi's in Bi₂Se₃ by over half.", "The gradient at Ni is less sure than the known error says. In our repeats of gradients over 0.3 × 10²¹ V/m² that passed our other checks, our DFT code's and VASP's sizes differed by over a quarter at 17 of 48 sites of Ni and 12 of 44 of Ir, against 4% of all others.", "The gradients are those of the magnetic state, whose order, uneven filling of the orbitals or slight distortion can give a site a gradient or an asymmetry that the structure's symmetry forbids. Where it makes a site's atoms differ, the largest is given. An NQR line leaves out the hyperfine field of that order, which would split it.", "The remaining notes are on the crystal's structure and ground state.", "In our tests on oxides of divalent Mn or Ni, the gap in r²SCAN with a U was mostly too narrow, by up to 1.8 eV.", "r²SCAN+U can choose the wrong magnetic order, or give one to a crystal that really has none."], "caution": "Some of these results are doubtful; see the notes after them.", "structure": {"cell": {"a": 9.309, "b": 6.033, "c": 5.273, "beta": 97.77}, "sites": [["Ni", "4i", 0.2978, 0, 0.9421], ["Pt", "2a", 0, 0, 0], ["Pt", "4h", 0, 0.2523, 0.5], ["O", "4i", 0.1078, 0, 0.355], ["O", "4i", 0.3894, 0, 0.6299], ["O", "8j", 0.1238, 0.2312, 0.8494]], "relaxed_in": "r²SCAN+U (U = 2.4 eV on Ni)", "starting_structure": "a calculated one from the Alexandria database"}, "values": {"sites": {"Ni": {"Vzz_1e21_V_per_m2": 1.79, "asymmetry": 0.29, "isotope": "61Ni", "quadrupole_coupling_size_MHz": 7.02, "highest_NQR_line_MHz": 3.56}, "Pt1": {"Vzz_1e21_V_per_m2": null}, "Pt2": {"Vzz_1e21_V_per_m2": null}, "O1": {"Vzz_1e21_V_per_m2": -6.78, "asymmetry": 0.3, "Vzz_axis": "at 64° to its shortest bond (to Pt)", "isotope": "17O", "quadrupole_coupling_size_MHz": 4.2, "highest_NQR_line_MHz": 1.24}, "O2": {"Vzz_1e21_V_per_m2": -16.2, "asymmetry": 0.17, "Vzz_axis": "at 72° to its shortest bond (to Ni)", "isotope": "17O", "quadrupole_coupling_size_MHz": 10.1, "highest_NQR_line_MHz": 3.0}, "O3": {"Vzz_1e21_V_per_m2": -10.0, "asymmetry": 0.39, "Vzz_axis": "at 56° to its shortest bond (to Ni)", "isotope": "17O", "quadrupole_coupling_size_MHz": 6.22, "highest_NQR_line_MHz": 1.81}}}, "ground_state": {"method": "r²SCAN+U", "program": "our DFT code", "energy_above_hull_meV_per_atom": 52, "magnetic_order": "antiferromagnetic"}, "notes_on_the_results": {"notes": ["In 10²¹ V/m², Vzz comes out as −7.73 (asymmetry 0.06) at Pt1 and −6.1 (asymmetry 0.97) at Pt2. That isn't given as a value, since it's what is left of large parts that cancel, on which our codes have disagreed.", "By Löwdin's projections, O1's p orbital along the axis of Vzz holds 1.73 electrons, and the two across it 1.57 each on average; O2's p orbital along the axis of Vzz holds 1.91 electrons, and the two across it 1.54 each on average; O3's p orbital along the axis of Vzz holds 1.84 electrons, and the two across it 1.58 each on average. These counts move charge from anions to cations, so they compare only between sites with like neighbours, and to about 0.03 electron. In our tests such counts followed large changes of a gradient, but not always those of about 10%.", "Where the asymmetry is near 1, Vzz's sign and axis say little."]}, "run_times": {"this_property": ["Our DFT code, r²SCAN+U single point with electric field gradients (13 atoms, 288 k-points, spin-polarised): 47 s on 16 vCPUs (AMD EPYC).", "Our DFT code, r²SCAN+U single point (13 atoms, 288 k-points, spin-polarised): 55 s on 16 vCPUs (AMD EPYC).", "Together these used 27 vCPU-minutes."]}}